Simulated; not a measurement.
{"formula": "Tl2CeSb2S6", "space_group": "C2/m", "property": "effective masses", "method": {"name": "r²SCAN+rVV10 without spin–orbit coupling or phonons, as the bare bands' conductivity masses, averaged over each edge's carriers at 300 K", "program": "The DFT code and BoltzTraP2 26.3.1"}, "notes": ["A carrier's mass is the harmonic mean over directions.", "The distance to the next band is the least at one k-point, among the states within 0.1 eV of the edge.", "A density-of-states mass gives the effective density of states at 300 K, and can lie under the conductivity mass where a band isn't parabolic.", "Spin–orbit coupling on its heavy atoms can change the masses markedly.", "Values are capped at 50 mₑ. A heavier mass is only rough, and the interpolation's noise can make it far too light.", "Coordinates of k are in the reciprocal axes of the conventional cell.", "The remaining notes are on the crystal's structure and ground state.", "r²SCAN leaves the 4f electron of trivalent Ce at the Fermi level, which can make an insulator a metal. A partly filled 4f shell has several states in r²SCAN, and a calculation can end in one that is up to 0.1 eV per atom above the lowest.", "Without spin–orbit coupling, a narrow gap in r²SCAN+rVV10 of a compound of Sb, Te, Hg or Tl can be too wide as well as too narrow."], "caution": "Some of these results are doubtful; see the notes after them.", "structure": {"cell": {"a": 6.916, "b": 12.09, "c": 7.708, "beta": 107.96}, "sites": [["Tl", "4g", 0, 0.1671, 0], ["Ce", "2c", 0, 0, 0.5], ["Sb", "4h", 0, 0.3322, 0.5], ["S", "4i", 0.2622, 0, 0.2975], ["S", "8j", 0.2324, 0.167, 0.6994]], "relaxed_in": "r²SCAN+rVV10", "starting_structure": "a calculated one from the Alexandria database"}, "values": {"electron_mass_mₑ": "over 50", "electron_masses_by_direction_mₑ": {"at 2° from a": "over 50", "along b": "over 50", "at 2° from the normal to the ab plane": "over 50"}, "electron_density_of_states_mass_mₑ": 33, "effective_density_of_conduction_states_at_300_K_per_cm3": 4.7e+21, "conduction_bottom_at": "Γ", "distance_to_the_next_conduction_band_eV": 0.09, "hole_mass_mₑ": 1.1, "hole_masses_by_direction_mₑ": {"at 5° from [10−1]": 0.57, "along b": 1.1, "at 12° from [101]": 4.5}, "hole_density_of_states_mass_mₑ": 3.4, "effective_density_of_valence_states_at_300_K_per_cm3": 1.6e+20, "valence_top_at": "near k = (0, 0.42, 0)", "distance_to_the_next_valence_band_eV": 0.07}, "ground_state": {"method": "r²SCAN+rVV10", "program": "dft", "energy_above_hull_meV_per_atom": 68, "magnetic_order": "none"}, "notes_on_the_results": {"notes": ["The conduction band comes within 0.02 eV of its bottom at a point near k = (0, 0.42, 0) too.", "Electrons, whose edge lies at Γ: 420 mₑ at 2° from a, 500 along b and 1200 at 2° from the normal to the ab plane, with a harmonic mean of 580. Their band comes within 0.02 eV of that edge at a point near k = (0, 0.42, 0), where the gap counts as direct. Their density-of-states mass, with all bands and valleys, is 32.9 mₑ. At the edge's own wavevector, the next band lies 0.18 eV higher. Among the states within 0.1 eV of the edge, that vertical distance falls to about 0.09 eV.", "HSE06 puts the conduction bottom at zone-boundary point k = (0, 1, 0.5), so the electrons' masses may differ from these.", "HSE06 puts the valence top at Γ, so the holes' masses may differ from these.", "With spin–orbit coupling the conduction bottom is at a point near k = (0.33, 1, −0.08), so the electrons' masses may differ from these.", "The gap of these bands, 0.69 eV, is well under HSE06's with spin–orbit coupling, 1.40, so their edges may be other states than the real ones, or have other shapes.", "The conduction band may be cerium's 4f, which r²SCAN misplaces.", "The remaining notes are on the crystal's structure and ground state.", "Its Ce comes out tetravalent, with no moment, which is doubtful in a compound without N, O, F or Cl: in our tests Ce was trivalent in all 30 such compounds that had a gap and a measured structure, though most of their formulas ask for that. So the real crystal, if it exists, may have moments on Ce, and then a narrower gap or none, whatever the method's usual error."], "on_the_method": {"known_error": "We have no test on bands as narrow as its electrons', whose masses depend strongly on the functional, and whose real carriers often hop as small polarons."}}, "run_times": {"this_property": ["r²SCAN+rVV10 single point with band energies, 6 runs (11 atoms, 100 k-points): from 13 s (bands at 154 k-points) to 26 s (bands at 254 k-points) on 16 vCPUs, summing to 1.9 min.", "r²SCAN+rVV10 single point with band energies (11 atoms, 100 k-points, bands at 1 k-point): 36 s on 4 vCPUs (Intel Xeon).", "BoltzTraP2, band interpolation and Boltzmann transport (11 atoms, 10 bands, 709 irreducible k-points): 37 s on 4 vCPUs (AMD EPYC).", "Together these used 36 vCPU-minutes."]}}